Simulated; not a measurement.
{"material": "amorphous Zn₅₄In₂₂Sn₁₉Ga₅ oxide", "nominal_atomic_percent": {"Ga": 2.15, "In": 9.46, "O": 56.99, "Sn": 8.17, "Zn": 23.23}, "how_its_cells_were_made": "The learned potential PET-MAD-S 1.6 cooled 6 melts of about 100 atoms (starting temperature 3200 to 4000 K) at 71 to 220 K/ps, with its pressure corrected to DFT's, to 45% of their starting temperature, and then to 300 K in a few ps. VASP, in r²SCAN+rVV10 without spin, then relaxed each glass's atoms and volume at 0 K. Springs kept the hot anions from pairing. So fast a quench leaves more disorder than a real glass has, and the composition may really crystallise or unmix.", "cell": "Number 3 of 6. One cell's values scatter about the glass's.", "atoms_in_the_cell": {"Ga": 2, "In": 10, "O": 58, "Sn": 8, "Zn": 24}, "structure": {"method": "A learned potential's quench, last relaxed in r²SCAN+rVV10 by our DFT code.", "cubic_cell_side_angstrom": 10.831, "positions_angstrom": {"Ga": [[2.11, 7.44, 10.27], [6.64, 8.08, 10.57]], "In": [[8.81, 6.96, 7.99], [7.74, 6.39, 1.89], [5.34, 3.81, 2.97], [5.71, 4.91, 7.02], [3.49, 10.71, 6.57], [0.84, 9.34, 7.8], [6.2, 0.27, 4.29], [1.39, 10.83, 0.24], [0.97, 7.46, 5.27], [9.54, 4.18, 7.34]], "O": [[10.73, 0.8, 4.77], [1.93, 9.3, 9.62], [10.16, 2.33, 6.68], [9.89, 8.71, 8.73], [5.67, 9.62, 10.83], [0.89, 3.82, 1.2], [1.52, 0.38, 7.22], [3.75, 5.24, 7.84], [5.96, 4.88, 4.64], [4.5, 10.7, 3.06], [5.93, 4.97, 9.22], [2.46, 8.73, 6.42], [10.43, 8.8, 5.95], [9.01, 3.17, 0.2], [3.71, 5.22, 2.85], [7.81, 0.52, 8.79], [5.11, 9.8, 5.59], [0.03, 9.43, 1.02], [0.44, 6.85, 0.32], [10.45, 6.02, 6.92], [10.11, 8.68, 3.24], [1.79, 6.96, 8.5], [7.76, 5.46, 6.95], [7.54, 1.15, 5.75], [3.47, 0.25, 0.25], [2.7, 8.25, 1.16], [0.3, 1.26, 9.86], [7.79, 7.02, 3.98], [6.35, 2.25, 0.01], [3.84, 2.73, 1.95], [2.92, 1.27, 5.03], [8.25, 8.22, 0.81], [4.44, 0.64, 8.23], [5.99, 6.72, 0.77], [8.27, 0.5, 0.89], [7.91, 10.09, 3.66], [5.45, 2.88, 6.98], [6.56, 2.07, 3.21], [8.73, 5.7, 9.98], [3.12, 5.91, 0.13], [7.23, 8.11, 8.86], [9.4, 2.27, 2.92], [0.21, 4.3, 9.15], [4.48, 8.45, 8.4], [7.83, 8.65, 6.5], [9.18, 4.05, 4.94], [1.1, 3.43, 4.24], [0.87, 6.3, 3.46], [8.17, 3.09, 8.53], [1.4, 0.76, 2.27], [4.86, 7.94, 3.07], [9.55, 5.43, 1.96], [6.96, 4.28, 1.57], [1.87, 8.87, 3.74], [2.01, 3.16, 7.33], [2.32, 6.01, 5.84], [3.27, 3.07, 9.85], [5.21, 6.93, 6.25]], "Sn": [[7.35, 4.08, 10.14], [9.1, 1.99, 4.92], [8.76, 8.67, 4.75], [3.44, 7.14, 7.28], [0.91, 7.89, 2.15], [1.21, 1.96, 5.9], [7.84, 2.29, 1.67], [10.36, 4.89, 0.16]], "Zn": [[6.78, 0.31, 10.43], [2.37, 4.96, 4.21], [1.4, 2.7, 9.26], [3.86, 2.54, 7.99], [1.48, 5.13, 7.65], [4.36, 1.96, 0.2], [6.88, 1.79, 7.55], [4.09, 4.9, 9.71], [7.82, 5.35, 4.99], [9.89, 8.26, 10.58], [3.79, 9.13, 4.11], [0.62, 10.36, 3.62], [8.88, 9.81, 1.89], [9.3, 1.66, 9.55], [3.98, 10.01, 9.46], [4.19, 6.79, 1.63], [4.32, 9.68, 1.43], [5.96, 8.57, 7.1], [2.73, 4.29, 1.3], [10.41, 4.74, 3.55], [0.5, 2.43, 2.49], [8.29, 9.72, 8.1], [5.49, 6.76, 4.35], [3.15, 1.28, 3.07]]}}, "density": {"method": "The volume that VASP's r²SCAN+rVV10 gave after the learned potential's quench.", "known_error": "It was 4% from the measured density (root mean square) in 45 oxide glasses and dense films.", "g_per_cm3": 6.19}, "thermal_conductivity": {"method": "Calculated by the harmonic theory of Allen and Feldman, in r²SCAN+rVV10 without spin, by our plane-wave PAW DFT code. That relaxed the cell's atoms again at its volume, to 0.003 eV/Å, and found its force constants by perturbation theory, at 500 eV and Γ. They were interpolated to 4×4×4 wavevectors, with the long-ranged forces of the Born charges. A mode's diffusivity sums its couplings to the others by the heat flux, and we gave that sum's delta function a Gaussian's standard deviation of 0.95 meV, which is four spacings of the lower half of the modes. The modes have Bose–Einstein statistics, and the structure is frozen at every temperature. Anharmonicity, the long free paths of sound waves, any electrons' heat and a film's interfaces are left out.", "known_error": "It usually reads low, and it failed its check on films. For about 55 bulk oxide glasses at room temperature, it gave a median 0.8 of the measured value, and 0.65 to 1.1 for eight in ten. About a quarter of those were measured as diffusivities, which we multiplied by our own heat capacities. For 19 oxide and nitride films the median was 0.8 too, but that range was 0.5 to 1.6, and it predicted the changes between one laboratory's films no better than assuming none. In–Zn and In–Ga–Zn oxides read 0.45 to 0.75, and no oxide of Hf or Zr could be checked. Other temperatures are nearly unchecked, and the cold values can be much lower still, as Si₃N₄'s was at 100 K.", "at_300_k_w_per_m_k": 0.784, "along_x_y_and_z_at_300_k_w_per_m_k": [0.786, 0.761, 0.805], "by_temperature_w_per_m_k": {"100 K": 0.45, "150 K": 0.586, "200 K": 0.678, "250 K": 0.741, "300 K": 0.784, "400 K": 0.836, "500 K": 0.863, "600 K": 0.879}}, "dielectric_response": {"method": "Perturbation theory in r²SCAN+rVV10 by our DFT code, on a shifted 2×2×2 mesh, with the ions' part from the harmonic modes at Γ. One soft mode can dominate that part in a cell.", "known_error": "These weren't themselves checked against measurements. In 356 oxide cells both constants were a median 2% above those of a method in VASP, whose static constant erred by about 25% against measured oxides. That one was 1.6 to 1.8 times too high for five of nine films with much La or Zr, and only 0.4 to 0.6 of the four highest measured constants, those of Nb₂O₅, SrTa₂O₆, LaLuO₃ and a bismuth borate.", "electronic_dielectric_constant": 4.35, "static_dielectric_constant": 13.9, "mean_born_charges_e": {"Ga": 2.97, "In": 3.22, "O": -2.09, "Sn": 3.92, "Zn": 2.15}}, "notes_on_the_results": {"remarks": ["1 of the 6 melts showed Bragg peaks at first, and ended amorphous only when cooled again, faster."]}, "run_times": ["r²SCAN+rVV10 relaxation, perturbation theory with a field and Allen–Feldman sums in our DFT code (102 atoms): 635 s on 16 vCPUs (AMD EPYC)."]}